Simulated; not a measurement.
{"formula": "Cu2BeGeTe4", "space_group": "I-4", "property": "phonon spectrum", "method": {"name": "harmonic phonons by finite displacements in r²SCAN+rVV10", "program": "The DFT code for the forces and phonopy 4.13 for the interpolation, with our own scripts for the force constants and sums", "known_error": "In our tests of r²SCAN on insulators without moments, the highest optical frequency at Γ, without any longitudinal shift, was typically 1.3% from the measured one (91 crystals) and the entropy at 298 K 1.2% (62), with nine in ten within about 6 and 4%, but one soft polar mode was 30% too low."}, "notes": ["The force constants are from frozen waves at 4 distinct wavevectors, on a superlattice that is at least 11 Å across.", "The LO–TO splitting is from Born charges and ε∞ found by perturbation theory with r²SCAN.", "The optical frequencies at Γ are without the shift of the longitudinal modes.", "The sums over the modes are given whether or not the crystal survives to each temperature, and leave out anharmonicity and thermal expansion.", "An instability between the calculated wavevectors could be missed, as could a weak one to a uniform strain.", "The Debye temperature is that of a Debye spectrum with the same mean frequency, and can lie far from the usual one, which rests on the sound waves.", "The dispersion's lines are in the reciprocal axes of the conventional cell, and run from Γ up to the wave that doubles the primitive cell. A point with * is interpolated, which is least sure for the lowest branches, and can make a real mode imaginary. At ζ = 0 the longitudinal modes have their shift for that direction.", "Wavevectors q are in the reciprocal axes of the conventional cell.", "The values leave out spin–orbit coupling.", "The remaining notes are on the crystal's structure and ground state.", "r²SCAN+rVV10 puts Cu's and Ag's filled d levels too high, so such a compound's gap is typically 0.6 to 1.1 eV too narrow, and can close.", "With spin–orbit coupling a gap in r²SCAN+rVV10 is usually too narrow, so it needn't be nearer the real one than the gap without."], "values": {"has_imaginary_modes": false, "highest_frequency_cm-1": 458, "optical_frequencies_at_gamma_cm-1": [61, 61, 88, 88, 88, 91, 138, 139, 153, 160, 160, 169, 179, 180, 180, 216, 216, 224, 424, 446, 446], "highest_longitudinal_frequency_at_gamma_cm-1": 451, "frequencies_at_zone_boundary_cm-1": {"q = (1/2, 1/2, 0)": [47, 48, 50, 50, 56, 58, 82, 86, 118, 126, 144, 148, 164, 168, 170, 176, 177, 182, 220, 224, 226, 426, 447, 458], "q = (0, 0, 1)": [50, 50, 56, 56, 67, 70, 70, 71, 95, 112, 154, 154, 162, 162, 173, 176, 179, 179, 220, 220, 229, 430, 455, 455], "q = (1/2, 0, 1/2)": [53, 55, 65, 67, 70, 78, 91, 94, 103, 111, 130, 136, 159, 168, 171, 176, 182, 184, 216, 222, 223, 414, 450, 452]}, "dispersion_cm-1": {"(ζ, 0, 0)": {"ζ = 0": [0, 0, 0, 61, 61, 87, 88, 89, 91, 138, 139, 153, 160, 160, 169, 179, 180, 181, 216, 219, 224, 424, 446, 451], "ζ = 1/4*": [32, 36, 51, 63, 67, 78, 83, 93, 95, 132, 135, 144, 161, 165, 168, 177, 181, 183, 218, 221, 221, 419, 447, 451], "ζ = 1/2*": [55, 56, 58, 62, 81, 85, 86, 89, 100, 118, 126, 137, 159, 168, 172, 176, 182, 184, 217, 222, 223, 414, 450, 452], "ζ = 3/4*": [54, 56, 59, 66, 68, 74, 77, 78, 100, 116, 136, 146, 161, 167, 173, 175, 181, 182, 221, 222, 225, 423, 454, 454], "ζ = 1": [50, 50, 56, 56, 67, 70, 70, 71, 95, 112, 154, 154, 162, 162, 173, 176, 179, 179, 220, 220, 229, 430, 455, 455]}, "(ζ, ζ, 0)": {"ζ = 0": [0, 0, 0, 61, 61, 87, 88, 89, 91, 138, 139, 153, 160, 160, 169, 179, 180, 181, 216, 219, 224, 424, 446, 451], "ζ = 1/8*": [19, 24, 40, 61, 66, 79, 85, 90, 94, 136, 137, 148, 161, 163, 168, 178, 181, 182, 217, 220, 222, 422, 447, 450], "ζ = 1/4*": [35, 47, 59, 62, 70, 76, 80, 85, 95, 134, 138, 141, 163, 166, 167, 176, 181, 183, 220, 220, 221, 419, 447, 452], "ζ = 3/8*": [47, 52, 54, 58, 61, 65, 72, 92, 105, 132, 141, 145, 163, 167, 169, 176, 179, 182, 220, 223, 224, 423, 447, 456], "ζ = 1/2": [47, 48, 50, 50, 56, 58, 82, 86, 118, 126, 144, 148, 164, 168, 170, 176, 177, 182, 220, 224, 226, 426, 447, 458]}, "(0, 0, ζ)": {"ζ = 0": [0, 0, 0, 61, 61, 88, 88, 88, 92, 138, 139, 153, 160, 160, 170, 180, 180, 180, 216, 216, 228, 429, 446, 446], "ζ = 1/4*": [16, 16, 27, 61, 61, 84, 86, 86, 89, 140, 141, 149, 160, 160, 171, 180, 180, 180, 217, 217, 228, 429, 447, 447], "ζ = 1/2*": [32, 32, 53, 60, 60, 77, 80, 80, 84, 136, 147, 148, 161, 161, 172, 179, 179, 179, 218, 218, 229, 429, 450, 450], "ζ = 3/4*": [44, 44, 58, 58, 68, 73, 74, 74, 84, 123, 152, 152, 162, 162, 173, 178, 179, 179, 220, 220, 229, 430, 454, 454], "ζ = 1": [50, 50, 56, 56, 67, 70, 70, 71, 95, 112, 154, 154, 162, 162, 173, 176, 179, 179, 220, 220, 229, 430, 455, 455]}}, "density_of_states": {"bin_width_cm-1": 25, "percent_of_modes": [0, 5, 18, 12, 4, 11, 13, 12, 12, 1, 0, 0, 0, 0, 0, 0, 4, 3, 6]}, "mean_frequency_cm-1": 169, "mean_frequency_by_element_cm-1": {"Cu": 134, "Be": 427, "Ge": 179, "Te": 119}, "debye_temperature_of_the_mean_frequency_K": 324, "widest_gap_cm-1": 185, "branch_groups": [{"branches": 18, "range_cm-1": [0, 184], "kinetic_energy_percent": {"Te": 61, "Cu": 33}}, {"branches": 3, "range_cm-1": [216, 229], "kinetic_energy_percent": {"Ge": 70, "Te": 30}}, {"branches": 1, "range_cm-1": [414, 430], "kinetic_energy_percent": {"Be": 96}}, {"branches": 2, "range_cm-1": [446, 458], "kinetic_energy_percent": {"Be": 96}}], "zero_point_energy_meV_per_atom": 31.4, "vibrational_free_energy_meV_per_atom": {"50 K": 30, "100 K": 25, "200 K": 3, "298 K": -30, "600 K": -173, "1000 K": -421}, "vibrational_entropy_J_per_K_mol_atoms": {"50 K": 5.4, "100 K": 14.2, "200 K": 27.5, "298 K": 36.4, "600 K": 53.2, "1000 K": 65.8}, "isochoric_heat_capacity_J_per_K_mol_atoms": {"50 K": 9.1, "100 K": 16.3, "200 K": 21.5, "298 K": 23.2, "600 K": 24.5, "1000 K": 24.8}, "isochoric_specific_heat_at_298_K_J_per_g_K": 0.258, "mean_on_site_force_constant_N_per_m": {"Cu": 77, "Be": 99, "Ge": 158, "Te": 136}, "rms_displacement_along_one_axis_at_298_K_Å": {"Cu": 0.118, "Be": 0.111, "Ge": 0.095, "Te": 0.096}, "rms_displacement_along_one_axis_at_0_K_Å": {"Cu": 0.05, "Be": 0.071, "Ge": 0.042, "Te": 0.038}, "rms_displacement_by_axis_at_298_K_Å": {"Cu": {"c": 0.119, "perpendicular to c": 0.118}, "Be": {"c": 0.11, "perpendicular to c": 0.112}, "Ge": {"c": 0.093, "perpendicular to c": 0.097}, "Te": {"c": 0.096, "perpendicular to c": 0.096}}}, "structure": {"cell": {"a": 5.898, "c": 11.605}, "sites": [["Cu", "2a", 0, 0, 0], ["Cu", "2c", 0, 0.5, 0.25], ["Be", "2b", 0, 0, 0.5], ["Ge", "2d", 0, 0.5, 0.75], ["Te", "8g", 0.2371, 0.2484, 0.3821]], "relaxed_in": "r²SCAN+rVV10", "starting_structure": "a calculated one, made by putting other elements into a structure from the Materials Project or the Crystallography Open Database and relaxing it with the learned potential PET-OMat"}, "ground_state": {"method": "r²SCAN+rVV10", "program": "dft", "energy_above_hull_meV_per_atom": 10, "magnetic_order": "none"}, "notes_on_the_results": {"notes": ["The zone's boundary is listed only where a wave doubles the cell. The softest mode there has 67% of its kinetic energy on Te and 29% on Cu. Cu moves furthest."]}, "run_times": {"this_property": ["r²SCAN+rVV10 single point (8 atoms, 256 k-points): 24 s on 4 vCPUs (AMD EPYC).", "r²SCAN+rVV10 single point, 58 runs: from 15 s (8 atoms, 256 k-points) to 60 s (16 atoms, 128 k-points) on 16 vCPUs, summing to 28 min.", "r²SCAN DFPT permittivity and Born charges with their ground state (8 atoms, 200 k-points, further k-points of its own for the field's response): 1.8 min on 16 vCPUs (AMD EPYC).", "phonopy, phonon spectrum and thermal properties from given force constants (8 atoms): 3 s on 4 vCPUs (AMD EPYC).", "phonopy, phonon density of states from given force constants (8 atoms): 2 s on 4 vCPUs (AMD EPYC).", "phonopy, phonon dispersion from given force constants (8 atoms): 1 s on 4 vCPUs (AMD EPYC).", "Together these used 8.0 vCPU-hours."]}}